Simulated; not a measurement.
{"material": "amorphous SiO₂/largely crystalline HfO₂ with an oxide layer of 75% Zr and 25% Hg", "family": "dipole layers between amorphous silica and largely crystalline hafnia", "design": {"dopant": "Zr", "codopant": "Hg", "share": 25}, "added_cations_1e14_per_cm2": {"Hg": 1.81, "Zr": 5.44}, "method": "Learned potentials made this structure. NEP89 quenched the two films, and PET-MAD relaxed them, and then, with every mass set to 25 u, melted the middle of the stack at 5000 K, held it at 3200 K for 4.5 ps, cooled it to 1400 K in 9 ps and then to 100 K, and relaxed it. r²SCAN at 500 eV (PAW, Γ point, dipole correction) then relaxed it for up to 12 steps, towards 0.12 eV/Å. Atoms tagged 0 stayed where the potentials put them, and those tagged 2 moved as one body. The undoped stacks' and crystalline oxides' values were calculated beforehand in the DFT code, with the same PAW files. A threshold shift is the vacuum step of a blank, which is the same stack with a layer of HfO₂, less this stack's.", "check_against_measurements": "This method missed its check: for six elements, differences between mean shifts were 0.32 V off, where 0.25 was allowed and predicting no change gives 0.44. That supports a large change's direction, and not its size. The other quantities are unchecked. No measured shift was compared for Hg. No measured shift was compared for Zr.", "limits": "There is no silicon channel, gate metal or fixed charge, and the layer was put at the interface by hand. The potentials have no explicit long-range electrostatics. PET-MAD's energies favour large dipoles more than r²SCAN's do, so it probably exaggerates differences between layers. The slab's free faces can set its gap. The melt's height is fixed by an assumed volume for each oxide, which the added thickness mostly repeats.", "note": "This is one small glass. Its step scatters from glass to glass by 0.6 to 1.2 V, depending on the layer, so only the mean of many is a prediction. A state's shares are as the DFT code divides it among the atoms, and another division would give other shares.", "zero_of_the_shifts": "The blank only adds HfO₂ to HfO₂, which should shift nothing, yet its vacuum step lies 0.26 ± 0.05 V from that of the stack with no layer, for an unknown cause. So the zero of these shifts is unsure by about that much, and those from the blank were mostly more negative than the measured ones.", "threshold_shift_of_all_cells_V": {"mean": -0.465, "standard_error": 0.078, "cells": 104, "mean_from_the_stack_with_no_layer": -0.166}, "left_out_of_the_mean_because": "the gap was under 0.2 eV", "r2SCAN": {"vacuum_step_hafnia_less_silica_eV": -1.153, "slab_gap_eV": 0.052, "highest_filled_state_shares": {"O": 0.95, "Si": 0.0, "Hf": 0.05, "Zr": 0.0, "Hg": 0.0}, "lowest_empty_state_shares": {"O": 0.95, "Si": 0.01, "Hf": 0.01, "Zr": 0.03, "Hg": 0.0}, "threshold_shift_V": -0.543, "largest_force_left_eV_per_angstrom": 1.452, "dopants": {"Hg": {"effective_coordination_number": 1.05, "oxygen_bond_angstrom": 2.105, "share_of_its_oxygens_on_Si": 0.5, "share_of_its_oxygens_on_Hf": 0.5}, "Zr": {"effective_coordination_number": 4.79, "oxygen_bond_angstrom": 2.043, "share_of_its_oxygens_on_Si": 0.35, "share_of_its_oxygens_on_Hf": 0.65}}, "Si_O_Si_bridges": 42, "oxygens_on_one_Si": 12, "O_O_bonds": 0}, "structure_from_the_learned_potentials": {"cell_angstrom": [10.5, 10.5, 29.0], "elements": "O O O O O Si Si O O O O O O O Si O O Si O O O Si Si Si Si O O Si O O O Si O Si O O O O O O O Si O O O Si O Si O O Si Si O O Si O Si O O Si Si O O O Si O Si O O Si O Si O O O O Hf Hf O Hf Hf O O O O O O O O Hf O O Hf Hf O Hf O Hf Hf O O O Hf O Hf Hf O Hf O Hf O O O O Hf O Hf Hf O Hf O Hf O Hf O O O O O O O O O O O O O O O Hf Hf Hf O O Zr O O Hg Zr O O O O O Zr O O Zr O O Zr O Hg O Zr O", "tags": "0001000011000001111000010111010011111001001001101011111011010011100111102112122122111112222121222111112112221121221212221112111222121122212121121111111111111111111111", "positions_angstrom": [[8.595, 2.858, 5.083], [7.49, 2.323, 7.393], [4.572, 2.184, 7.678], [3.948, 9.467, 12.973], [8.938, 7.068, 8.334], [7.246, 3.088, 5.984], [4.482, 1.883, 6.088], [7.182, 4.684, 6.267], [7.194, 3.739, 11.555], [3.436, 0.786, 9.576], [0.291, 10.341, 7.748], [3.583, 8.041, 5.631], [9.866, 8.601, 6.041], [5.073, 6.066, 6.195], [10.054, 2.414, 5.685], [9.831, 4.597, 11.434], [1.922, 5.326, 16.493], [4.829, 1.543, 9.147], [1.844, 5.186, 11.888], [5.875, 2.416, 5.404], [7.478, 7.368, 6.233], [3.532, 6.531, 6.235], [8.811, 2.454, 8.315], [3.052, 8.134, 12.936], [6.568, 6.095, 6.77], [8.626, 3.725, 9.295], [1.562, 8.517, 12.478], [5.274, 3.213, 15.331], [2.935, 6.519, 7.756], [3.437, 5.198, 9.863], [10.207, 0.818, 5.347], [3.209, 9.513, 6.219], [3.732, 6.895, 12.111], [0.515, 8.82, 11.17], [1.83, 9.196, 10.16], [6.197, 9.903, 15.007], [9.031, 1.158, 9.247], [2.65, 5.409, 5.422], [6.499, 6.269, 8.391], [5.221, 2.874, 9.962], [4.184, 0.282, 5.843], [2.167, 3.931, 5.962], [0.933, 5.585, 9.453], [8.343, 9.506, 7.86], [10.048, 2.59, 7.295], [7.621, 6.962, 9.317], [4.591, 4.403, 12.014], [9.527, 10.202, 8.757], [7.91, 6.001, 10.546], [0.786, 3.398, 5.259], [3.43, 5.413, 11.492], [2.307, 8.865, 15.649], [9.917, 9.277, 9.983], [4.482, 8.946, 10.077], [0.523, 5.648, 11.043], [2.064, 4.099, 7.597], [3.171, 9.669, 9.42], [2.734, 7.734, 14.514], [1.741, 9.798, 5.623], [8.367, 4.461, 10.72], [8.673, 8.107, 7.065], [3.147, 9.31, 7.821], [10.461, 7.168, 11.339], [6.518, 9.832, 11.724], [6.011, 9.521, 10.234], [3.262, 2.797, 5.558], [2.335, 5.307, 8.668], [7.023, 8.364, 9.76], [5.99, 0.388, 9.301], [5.624, 3.224, 11.498], [9.946, 9.546, 12.367], [0.245, 10.005, 6.157], [3.993, 2.675, 23.85], [2.713, 3.337, 19.063], [3.733, 9.379, 16.17], [1.552, 2.674, 23.911], [9.821, 0.979, 19.605], [2.701, 4.423, 23.485], [9.201, 7.923, 21.896], [4.963, 0.442, 16.405], [0.113, 6.173, 22.386], [9.242, 9.678, 23.847], [5.266, 6.34, 20.266], [6.933, 7.762, 16.994], [5.203, 1.682, 14.738], [2.668, 9.686, 19.991], [9.839, 7.901, 17.721], [9.241, 2.678, 23.849], [6.8, 2.676, 23.904], [2.7, 0.923, 23.484], [6.481, 0.926, 22.086], [7.93, 6.49, 19.411], [7.947, 4.425, 23.478], [4.472, 4.571, 19.576], [1.552, 9.672, 23.909], [0.114, 2.675, 22.38], [9.204, 0.932, 21.893], [0.198, 6.388, 16.635], [3.225, 1.074, 19.73], [2.987, 1.378, 16.609], [1.372, 1.035, 18.778], [9.637, 0.357, 17.601], [2.7, 7.922, 23.486], [4.983, 2.615, 20.223], [1.008, 0.91, 16.801], [5.362, 6.176, 22.376], [6.477, 4.426, 22.087], [7.948, 7.924, 23.478], [8.039, 2.974, 17.349], [8.154, 9.42, 16.939], [3.953, 0.926, 21.899], [0.029, 6.68, 14.72], [6.801, 6.176, 23.902], [3.994, 9.678, 23.856], [9.449, 7.885, 19.679], [3.952, 7.929, 21.899], [3.504, 7.948, 19.905], [7.95, 0.926, 23.476], [1.229, 0.924, 22.095], [0.116, 9.673, 22.38], [0.12, 6.289, 20.329], [1.138, 4.577, 19.758], [4.424, 7.625, 18.138], [5.363, 2.675, 22.377], [8.589, 5.65, 16.533], [4.7, 0.727, 18.526], [0.149, 2.796, 20.28], [1.227, 4.426, 22.099], [1.554, 6.173, 23.917], [3.996, 6.176, 23.853], [1.229, 9.999, 15.338], [6.801, 9.676, 23.904], [7.891, 9.104, 19.081], [6.45, 4.203, 18.92], [9.198, 4.431, 21.894], [3.95, 4.429, 21.896], [9.242, 6.175, 23.858], [5.284, 9.071, 20.179], [1.229, 7.92, 22.098], [6.422, 2.094, 18.606], [5.362, 9.676, 22.381], [6.354, 7.768, 19.016], [6.86, 0.455, 17.264], [6.478, 7.926, 22.087], [5.54, 0.089, 13.28], [6.534, 4.166, 15.0], [10.329, 9.647, 20.29], [9.367, 0.73, 13.561], [8.335, 4.721, 18.27], [7.79, 6.905, 13.683], [10.428, 4.868, 18.21], [1.823, 7.815, 16.82], [7.99, 1.659, 19.66], [5.065, 6.58, 15.233], [6.953, 6.22, 15.299], [5.52, 1.873, 12.299], [2.705, 5.931, 19.799], [2.785, 3.435, 16.766], [4.2, 4.969, 17.628], [5.234, 2.675, 16.908], [3.635, 6.565, 16.542], [3.824, 3.897, 15.117], [8.602, 2.265, 15.48], [8.968, 9.094, 15.129], [9.488, 7.91, 13.642], [0.84, 2.77, 16.335]]}, "structure_after_r2SCAN": {"cell_angstrom": [10.5, 10.5, 29.0], "elements": "O O O O O Si Si O O O O O O O Si O O Si O O O Si Si Si Si O O Si O O O Si O Si O O O O O O O Si O O O Si O Si O O Si Si O O Si O Si O O Si Si O O O Si O Si O O Si O Si O O O O Hf Hf O Hf Hf O O O O O O O O Hf O O Hf Hf O Hf O Hf Hf O O O Hf O Hf Hf O Hf O Hf O O O O Hf O Hf Hf O Hf O Hf O Hf O O O O O O O O O O O O O O O Hf Hf Hf O O Zr O O Hg Zr O O O O O Zr O O Zr O O Zr O Hg O Zr O", "tags": "0001000011000001111000010111010011111001001001101011111011010011100111102112122122111112222121222111112112221121221212221112111222121122212121121111111111111111111111", "positions_angstrom": [[8.595, 2.858, 5.083], [7.49, 2.323, 7.393], [4.572, 2.184, 7.678], [4.106, 9.532, 12.782], [8.938, 7.068, 8.334], [7.246, 3.088, 5.984], [4.482, 1.883, 6.088], [7.182, 4.684, 6.267], [7.247, 3.673, 11.624], [3.486, 0.741, 9.602], [0.291, 10.341, 7.748], [3.583, 8.041, 5.631], [9.866, 8.601, 6.041], [5.073, 6.066, 6.195], [10.054, 2.414, 5.685], [9.896, 4.569, 11.432], [3.387, 4.864, 16.663], [4.863, 1.487, 9.105], [1.954, 5.228, 11.862], [5.875, 2.416, 5.404], [7.478, 7.368, 6.233], [3.532, 6.531, 6.235], [8.811, 2.454, 8.315], [3.472, 8.026, 12.833], [6.568, 6.095, 6.77], [8.63, 3.709, 9.317], [1.869, 8.119, 12.676], [6.809, 2.767, 15.479], [2.935, 6.519, 7.756], [3.477, 5.073, 9.79], [10.207, 0.818, 5.347], [3.209, 9.513, 6.219], [4.012, 6.889, 11.815], [0.579, 8.758, 11.1], [1.97, 9.123, 10.293], [6.158, 9.381, 14.818], [9.016, 1.151, 9.248], [2.65, 5.409, 5.422], [6.499, 6.269, 8.391], [5.328, 2.671, 10.093], [4.184, 0.282, 5.843], [2.167, 3.931, 5.962], [0.949, 5.58, 9.452], [8.343, 9.506, 7.86], [10.048, 2.59, 7.295], [7.639, 6.922, 9.326], [4.635, 4.389, 11.981], [9.527, 10.202, 8.757], [7.914, 5.949, 10.559], [0.786, 3.398, 5.259], [3.532, 5.397, 11.381], [3.59, 8.358, 15.665], [9.973, 9.299, 9.994], [4.564, 8.909, 10.007], [0.588, 5.616, 11.037], [2.064, 4.099, 7.597], [3.227, 9.63, 9.415], [3.82, 7.486, 14.348], [1.741, 9.798, 5.623], [8.405, 4.424, 10.75], [8.673, 8.107, 7.065], [3.147, 9.31, 7.821], [10.594, 7.146, 11.341], [6.549, 10.08, 11.563], [6.068, 9.52, 10.106], [3.262, 2.797, 5.558], [2.335, 5.307, 8.668], [7.102, 8.333, 9.847], [6.011, 0.312, 9.091], [5.663, 3.196, 11.586], [10.403, 9.453, 12.462], [0.245, 10.005, 6.157], [5.512, 2.113, 24.11], [4.206, 2.805, 19.283], [5.145, 8.725, 16.197], [3.07, 2.112, 24.171], [11.272, 0.425, 19.941], [4.22, 3.862, 23.745], [10.72, 7.361, 22.157], [6.314, 0.074, 16.512], [1.631, 5.611, 22.647], [10.76, 9.117, 24.107], [6.729, 5.816, 20.488], [8.414, 7.313, 17.245], [6.91, 1.266, 14.758], [4.196, 9.13, 20.265], [11.347, 7.388, 17.997], [10.76, 2.116, 24.109], [8.318, 2.114, 24.164], [4.219, 0.362, 23.744], [8.0, 0.364, 22.346], [9.393, 5.957, 19.646], [9.466, 3.863, 23.738], [5.951, 4.013, 19.837], [3.07, 9.11, 24.17], [1.633, 2.113, 22.641], [10.722, 0.37, 22.153], [1.589, 5.909, 16.835], [4.755, 0.532, 20.012], [4.448, 0.896, 16.598], [2.953, 0.464, 19.016], [11.135, -0.122, 17.913], [4.219, 7.36, 23.747], [6.462, 2.027, 20.446], [2.453, 0.466, 17.084], [6.881, 5.614, 22.637], [7.995, 3.864, 22.347], [9.466, 7.363, 23.739], [9.536, 2.428, 17.676], [9.71, 8.978, 17.308], [5.472, 0.364, 22.159], [1.24, 6.514, 15.06], [8.319, 5.614, 24.162], [5.512, 9.116, 24.116], [10.94, 7.335, 19.985], [5.471, 7.368, 22.16], [4.969, 7.352, 20.219], [9.469, 0.364, 23.736], [2.748, 0.363, 22.355], [1.635, 9.111, 22.64], [1.618, 5.744, 20.585], [2.597, 4.021, 19.998], [5.864, 7.184, 18.398], [6.882, 2.113, 22.638], [10.034, 5.127, 16.792], [6.093, 0.218, 18.648], [1.631, 2.228, 20.514], [2.746, 3.864, 22.359], [3.072, 5.611, 24.177], [5.515, 5.614, 24.113], [2.574, 9.585, 15.609], [8.32, 9.114, 24.165], [9.37, 8.567, 19.401], [7.903, 3.634, 19.17], [10.717, 3.87, 22.154], [5.468, 3.868, 22.157], [10.76, 5.613, 24.118], [6.769, 8.546, 20.454], [2.748, 7.358, 22.358], [7.892, 1.545, 18.81], [6.881, 9.115, 22.641], [7.836, 7.256, 19.264], [8.223, -0.138, 17.284], [7.997, 7.365, 22.348], [5.689, 0.166, 13.178], [8.027, 3.784, 15.263], [11.84, 9.089, 20.537], [10.462, 0.704, 13.636], [9.81, 4.203, 18.541], [9.092, 6.574, 13.979], [11.888, 4.374, 18.469], [3.298, 7.337, 16.908], [9.396, 0.966, 19.868], [6.462, 6.18, 15.493], [8.378, 5.834, 15.593], [5.39, 2.021, 12.633], [4.181, 5.375, 20.024], [4.264, 2.998, 16.97], [5.675, 4.465, 17.874], [6.743, 2.141, 17.027], [5.109, 6.087, 16.84], [5.331, 3.394, 15.31], [10.08, 2.083, 15.698], [10.131, 8.952, 15.379], [10.686, 7.756, 13.908], [2.316, 2.342, 16.712]]}, "run_times": ["melt and quench of 2 cells with the learned potential PET-MAD, 64 runs (166 atoms): 2,075 to 6,027 s each on 4 vCPUs (AMD EPYC, Intel Xeon).", "r²SCAN relaxation, 120 runs (166 atoms): 161 to 1,134 s each on 16 vCPUs (AMD EPYC, Intel Xeon).", "HSE06 single point, 3 runs (166 atoms): 475 to 554 s each on 16 vCPUs (AMD EPYC)."]}